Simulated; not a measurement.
{"formula": "FeRuAl2", "space_group": "P2/m", "property": "magnetic ground state among collinear orders", "method": {"name": "r²SCAN", "program": "dft", "known_error": "On metals of V to Ni other than oxides and halides in our tests, it told rightly whether a magnet has a net moment or is an antiferromagnet in 82 of 96, made strong magnets' net moments 14% too large on average, and gave moments to 13 of 22 that have no magnetic order. Its competing phases and elements may have used any of our builds. Put on one zero, their energies agreed within 0.13 meV per atom in nine of ten, but about one magnetic run in fifty ended in another state."}, "notes": ["The moments are spins alone, and a site's is that within a sphere whose radius is about 0.4 of its atom's shortest bond.", "r²SCAN puts the magnetic metals Cr, Fe and Co too low in energy beside many of their compounds, so one that has been made can seem unstable, most of all where that element is among its competing phases.", "Plain r²SCAN's moments in the antiferromagnetic metals that we tested were about right where the measured ones are large, but 1 to 2 μB too high where those are about 2 μB or less. Plain r²SCAN also gives moments, small or large, to many metals that have no magnetic order."], "caution": "Some of these results are doubtful; see the notes after them.", "structure": {"cell": {"a": 4.127, "b": 3.02, "c": 8.382, "beta": 93.89}, "sites": [["Fe", "2m", 0.2118, 0, 0.1141], ["Ru", "2m", 0.2707, 0, 0.6336], ["Al", "2n", 0.2315, 0.5, 0.3812], ["Al", "2n", 0.2805, 0.5, 0.8701]], "relaxed_in": "r²SCAN", "starting_structure": "a calculated one from the Alexandria database"}, "values": {"magnetic_order": "antiferromagnetic", "kind_of_order_is_decided_in_this_method": true, "net_moment_μB_per_formula_unit": 0.0, "site_moments_μB": {"Fe": [2.27, -2.27]}, "list_of_orders_from_another_structure_or_filling": [{"order": "parallel spins", "energy_meV_per_magnetic_atom": 0}, {"order": "spins opposed in none of the Fe–Fe pairs at 2.68 Å, none at 3.09 Å and all at 6.77 Å", "energy_meV_per_magnetic_atom": 3.3}, {"order": "spins opposed in none of the Fe–Fe pairs at 2.68 Å, all at 3.09 Å and all at 6.77 Å", "energy_meV_per_magnetic_atom": 11.2}, {"order": "spins opposed in none of the Fe–Fe pairs at 2.68 Å, all at 3.09 Å and none at 6.77 Å", "energy_meV_per_magnetic_atom": 21}, {"order": "spins opposed in all of the Fe–Fe pairs at 2.68 Å, none at 3.09 Å and none at 6.77 Å", "energy_meV_per_magnetic_atom": 23}, {"order": "the ground state's order (spins opposed in half of the Fe–Fe pairs at 2.68 Å, none at 3.09 Å and half at 6.77 Å)", "energy_meV_per_magnetic_atom": 33}]}, "ground_state": {"method": "r²SCAN", "program": "dft", "energy_above_hull_meV_per_atom": 80}, "notes_on_the_results": {"notes": ["By their coarse meshes of k-points, the list's energies can be several meV off.", "The runs in the list of orders had another structure, spin state or filling of the orbitals than the ground state, so their energies don't measure the coupling of its spins.", "The crystal's relaxation began in space group Pmma with 8 atoms in the primitive cell, and didn't keep that symmetry.", "Spins are parallel out to 3.02 Å, and opposed in all of the Fe–Fe pairs at 3.15 Å and in none at 3.92 Å. The spins form alternating (1 0 −2) layers, 3.0 Å apart.", "This is the lowest state found from 17 collinear starts. The list's distances and energies, per Fe, are from rougher runs with fewer k-points, on the structure to which parallel spins first relaxed. With the two compared states relaxed and with the full k-points, this state lies 57 meV per Fe below parallel spins. The list leaves out further states, from +23 up.", "This order ends lower than in the list, after a relaxation that strains the crystal by up to 5.0% and shifts atoms by up to 0.17 Å.", "Parallel spins gain 63 meV per Fe by a distortion that changes the crystal's symmetry, to which an opposed order led, and the comparison allows for that."]}}